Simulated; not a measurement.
{"material": "amorphous In₇₈Ga₁₇Sn₅ oxide", "nominal_atomic_percent": {"Ga": 6.73, "In": 30.89, "O": 60.4, "Sn": 1.98}, "how_its_cells_were_made": "The learned potential PET-MAD-S 1.6 cooled 6 melts of about 101 atoms (starting temperature 2900 to 3700 K) at 64 to 250 K/ps, with its pressure corrected to DFT's, to 45% of their starting temperature, and then to 300 K in a few ps. VASP, in r²SCAN+rVV10 without spin, then relaxed each glass's atoms and volume at 0 K. Springs kept the hot anions from pairing. So fast a quench leaves more disorder than a real glass has, and the composition may really crystallise or unmix.", "cell": "Number 1 of 6. One cell's values scatter about the glass's.", "atoms_in_the_cell": {"Ga": 7, "In": 31, "O": 61, "Sn": 2}, "structure": {"method": "A learned potential's quench, last relaxed in r²SCAN+rVV10 by our DFT code.", "cubic_cell_side_angstrom": 10.941, "positions_angstrom": {"Ga": [[5.91, 3.89, 3.59], [5.8, 1.61, 1.14], [0.29, 7.47, 6.25], [9.72, 10.54, 6.47], [2.71, 5.3, 4.78], [1.23, 1.12, 7.95], [10.86, 0.59, 2.25]], "In": [[6.42, 1.53, 9.07], [3.78, 9.92, 8.23], [2.59, 3.24, 2.13], [9.83, 9.06, 3.62], [6.4, 3.86, 7.04], [2.74, 6.62, 10.25], [4.38, 6.72, 7.56], [4.5, 7.7, 4.55], [9.5, 0.54, 10.39], [7.6, 6.42, 2.56], [3.7, 3.43, 9.55], [8.39, 6.63, 7.2], [4.16, 0.19, 3.29], [4.66, 9.38, 0.45], [6.69, 5.06, 10.14], [2.0, 8.71, 2.51], [8.66, 3.4, 2.0], [1.78, 10.26, 5.44], [7.58, 8.99, 9.28], [1.4, 4.46, 7.33], [4.02, 1.96, 6.01], [2.35, 0.55, 0.07], [0.51, 5.74, 2.22], [0.25, 3.23, 10.4], [0.37, 9.06, 8.81], [7.46, 1.53, 4.75], [0.93, 2.52, 4.73], [9.29, 4.68, 4.85], [9.28, 3.05, 7.74], [7.68, 9.84, 1.37], [6.47, 9.93, 6.31]], "O": [[7.57, 3.4, 9.07], [7.69, 1.9, 6.9], [7.36, 4.92, 1.14], [10.59, 5.07, 0.38], [9.71, 2.33, 0.62], [10.69, 4.57, 8.74], [5.72, 3.03, 5.21], [2.95, 5.27, 8.64], [5.78, 10.71, 1.87], [0.72, 10.28, 3.45], [10.73, 3.56, 6.15], [10.58, 9.13, 5.55], [4.69, 5.52, 10.88], [8.28, 4.66, 6.71], [6.03, 5.62, 8.13], [2.96, 0.41, 7.0], [0.81, 7.51, 10.2], [5.38, 2.69, 10.59], [4.27, 4.42, 2.99], [2.65, 3.61, 5.77], [9.66, 6.68, 5.44], [4.16, 10.94, 10.08], [0.75, 2.15, 2.68], [8.27, 10.56, 5.34], [4.32, 5.91, 5.64], [2.31, 5.27, 1.1], [1.52, 6.12, 6.04], [7.16, 5.11, 4.12], [3.86, 8.04, 9.11], [6.74, 2.48, 2.58], [8.09, 8.35, 2.83], [3.03, 10.27, 1.61], [1.97, 2.72, 8.42], [3.34, 7.79, 0.98], [9.52, 5.21, 2.83], [5.56, 0.39, 4.98], [5.54, 7.18, 2.77], [0.3, 0.77, 6.32], [4.08, 1.81, 1.96], [9.15, 10.88, 2.53], [6.11, 10.51, 8.29], [7.45, 8.37, 7.32], [0.38, 0.13, 0.54], [0.21, 7.73, 2.56], [1.62, 10.67, 9.14], [4.88, 2.61, 7.89], [7.34, 0.76, 10.86], [1.46, 4.42, 3.61], [3.28, 9.37, 4.16], [8.28, 6.55, 9.5], [2.68, 1.2, 4.51], [9.05, 2.68, 4.04], [1.63, 8.76, 7.05], [9.07, 9.43, 10.68], [4.79, 8.61, 6.45], [10.49, 1.77, 8.94], [2.2, 2.69, 0.08], [6.48, 8.56, 0.06], [10.35, 7.29, 7.96], [9.57, 10.19, 8.26], [2.88, 6.75, 3.46]], "Sn": [[10.22, 6.25, 9.78], [4.11, 6.08, 1.84]]}}, "density": {"method": "The volume that VASP's r²SCAN+rVV10 gave after the learned potential's quench.", "known_error": "It was 4% from the measured density (root mean square) in 45 oxide glasses and dense films.", "g_per_cm3": 6.67}, "thermal_conductivity": {"method": "Calculated by the harmonic theory of Allen and Feldman, in r²SCAN+rVV10 without spin, by our plane-wave PAW DFT code. That relaxed the cell's atoms again at its volume, to 0.003 eV/Å, and found its force constants by perturbation theory, at 500 eV and Γ. They were interpolated to 4×4×4 wavevectors, with the long-ranged forces of the Born charges. A mode's diffusivity sums its couplings to the others by the heat flux, and we gave that sum's delta function a Gaussian's standard deviation of 1 meV, which is four spacings of the lower half of the modes. The modes have Bose–Einstein statistics, and the structure is frozen at every temperature. Anharmonicity, the long free paths of sound waves, any electrons' heat and a film's interfaces are left out.", "known_error": "It usually reads low, and it failed its check on films. For about 55 bulk oxide glasses at room temperature, it gave a median 0.8 of the measured value, and 0.65 to 1.1 for eight in ten. About a quarter of those were measured as diffusivities, which we multiplied by our own heat capacities. For 19 oxide and nitride films the median was 0.8 too, but that range was 0.5 to 1.6, and it predicted the changes between one laboratory's films no better than assuming none. In–Zn and In–Ga–Zn oxides read 0.45 to 0.75, and no oxide of Hf or Zr could be checked. Other temperatures are nearly unchecked, and the cold values can be much lower still, as Si₃N₄'s was at 100 K.", "at_300_k_w_per_m_k": 0.793, "along_x_y_and_z_at_300_k_w_per_m_k": [0.747, 0.799, 0.832], "by_temperature_w_per_m_k": {"100 K": 0.439, "150 K": 0.581, "200 K": 0.679, "250 K": 0.747, "300 K": 0.793, "400 K": 0.848, "500 K": 0.878, "600 K": 0.895}}, "dielectric_response": {"method": "Perturbation theory in r²SCAN+rVV10 by our DFT code, on a shifted 2×2×2 mesh, with the ions' part from the harmonic modes at Γ. One soft mode can dominate that part in a cell.", "known_error": "These weren't themselves checked against measurements. In 356 oxide cells both constants were a median 2% above those of a method in VASP, whose static constant erred by about 25% against measured oxides. That one was 1.6 to 1.8 times too high for five of nine films with much La or Zr, and only 0.4 to 0.6 of the four highest measured constants, those of Nb₂O₅, SrTa₂O₆, LaLuO₃ and a bismuth borate.", "electronic_dielectric_constant": 4.38, "static_dielectric_constant": 17.3, "mean_born_charges_e": {"Ga": 3.0, "In": 3.27, "O": -2.13, "Sn": 3.76}}, "notes_on_the_results": {"remarks": ["2 of the 6 melts showed Bragg peaks at first, and ended amorphous only when cooled again, faster."]}, "run_times": ["r²SCAN+rVV10 relaxation, perturbation theory with a field and Allen–Feldman sums in our DFT code (101 atoms): 638 s on 16 vCPUs (AMD EPYC)."]}